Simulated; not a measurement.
{"formula": "Cs2AlBSe4", "space_group": "C2", "property": "band gap", "method": {"name": "HSE06, without phonons or spin–orbit coupling, but for the values that name the coupling", "program": "dft", "known_error": "In our tests on 150 semiconductors to which it gave 1 to 4 eV, HSE06 missed the measured gap by 0.3 eV on average, and was up to about 1 eV too narrow in ionic ones."}, "notes": ["HSE06's band edges were sought on its k-mesh, at points where the ground state's bands lie at or near their edges, and where its own levels pointed to a narrower gap. So a place that symmetry doesn't fix is usually taken from those bands, and is only rough.", "Coordinates of k are in the reciprocal axes of the conventional cell."], "structure": {"cell": {"a": 7.445, "b": 12.463, "c": 5.852, "beta": 112.93}, "sites": [["Cs", "2a", 0, 0, 0], ["Cs", "2b", 0, 0.7139, 0.5], ["Al", "2a", 0, 0.3562, 0], ["B", "2b", 0, 0.3531, 0.5], ["Se", "4c", 0.1692, 0.2562, 0.8027], ["Se", "4c", 0.1703, 0.4517, 0.371]], "relaxed_in": "r²SCAN+rVV10", "starting_structure": "a calculated one from the Open Quantum Materials Database"}, "values": {"band_gap_eV": 3.66, "gap_type": "indirect", "valence_top_at": "near k = (0, 0.5, 0)", "conduction_bottom_at": "near k = (0.34, 0, 0.37)", "least_direct_gap_eV": 3.95, "least_direct_gap_at": "Γ", "band_gap_with_spin_orbit_eV": 3.66}, "ground_state": {"method": "r²SCAN+rVV10", "program": "dft", "energy_above_hull_meV_per_atom": 43, "band_gap_eV": 3.09, "magnetic_order": "none"}, "notes_on_the_results": {"notes": ["Spin–orbit coupling doesn't change the gap in r²SCAN on this structure, and so is taken not to change HSE06's."]}, "run_times": {"this_property": ["HSE06 single point with band energies (8 atoms, 24 k-points, bands at 11 k-points): 11 s on 16 vCPUs (AMD EPYC).", "r²SCAN single point, 2 runs (8 atoms): 11 s (36 k-points) and 30 s (150 k-points) on 4 vCPUs (Intel Xeon).", "r²SCAN single point with band energies, 2 runs (8 atoms, 36 k-points): 35 s (bands at 99 k-points) and 43 s (bands at 42 k-points) on 4 vCPUs (Intel Xeon).", "r²SCAN+SOC single point with band energies (8 atoms, 36 k-points, with a search for the band edges over many further k-points): 34 s on 16 vCPUs (Intel Xeon).", "Together these used 20 vCPU-minutes.", "Of these, the runs added for a study of the band edges with spin–orbit coupling (methods run: r²SCAN, r²SCAN+SOC) used 17 vCPU-minutes.", "A calculation may also rest on runs that weren't added for it."]}}